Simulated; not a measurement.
{"material": "amorphous SiO₂/largely crystalline HfO₂ with an oxide layer of 50% W and 50% Zr, at 10.9×10¹⁴ cations/cm²", "family": "thinner and thicker dipole layers between amorphous silica and largely crystalline hafnia", "design": {"dopant": "Zr", "codopant": "W", "share": 50, "cations": 12}, "added_cations_1e14_per_cm2": {"W": 5.44, "Zr": 5.44}, "method": "Learned potentials made this structure. NEP89 quenched the two films, and PET-MAD relaxed them, and then, with every mass set to 25 u, melted the middle of the stack at 5000 K, held it at 3200 K for 4.5 ps, cooled it to 1400 K in 9 ps and then to 100 K, and relaxed it. r²SCAN at 500 eV (PAW, Γ point, dipole correction) then relaxed it for up to 12 steps, towards 0.12 eV/Å. Atoms tagged 0 stayed where the potentials put them, and those tagged 2 moved as one body. The undoped stacks' and crystalline oxides' values were calculated beforehand in the DFT code, with the same PAW files. A threshold shift is the vacuum step of a blank, which is the same stack with a layer of HfO₂, less this stack's. The blank's layer has as many cations as this one. What HSE06 adds to the blank is taken from a blank with eight. No cell was tested for whether bonds still join the silica to the hafnia.", "check_against_measurements": "At this dose the method failed its check. With La, Al and Y, mean shifts from the blank were 0.37 V off, where predicting no shift gives 0.29, though the three came out in the measured order. From the stack with no layer, which wasn't the check's zero, they were 0.20 V off. The measured values were interpolated or scaled from other doses, and the other elements and quantities are unchecked at this one. No measured shift was compared for W. No measured shift was compared for Zr.", "limits": "There is no silicon channel, gate metal or fixed charge, and the layer was put at the interface by hand. The potentials have no explicit long-range electrostatics. PET-MAD's energies favour large dipoles more than r²SCAN's do, so it probably exaggerates differences between layers. The slab's free faces can set its gap. The melt's height is fixed by an assumed volume for each oxide, which the added thickness mostly repeats.", "note": "This is one small glass. Its step scatters from glass to glass by 0.6 to 1.2 V, depending on the layer, so only the mean of many is a prediction. A state's shares are as the DFT code divides it among the atoms, and another division would give other shares.", "zero_of_the_shifts": "The blank only adds HfO₂ to HfO₂, which should shift nothing, yet its vacuum step lies 0.41 ± 0.05 V from that of the stack with no layer, for an unknown cause. So the zero of these shifts is unsure by about that much, and those from the blank were mostly more negative than the measured ones. This layer's mean shift is negative from the blank and positive from the stack with no layer, so the calculation doesn't show which way it moves a threshold.", "threshold_shift_of_all_cells_V": {"mean": -0.16, "standard_error": 0.068, "cells": 128, "mean_from_the_stack_with_no_layer": 0.25}, "r2SCAN": {"vacuum_step_hafnia_less_silica_eV": -1.279, "slab_gap_eV": 2.586, "highest_filled_state_shares": {"O": 0.95, "Si": 0.0, "Hf": 0.05, "Zr": 0.0, "W": 0.0}, "lowest_empty_state_shares": {"O": 0.38, "Si": 0.0, "Hf": 0.03, "Zr": 0.04, "W": 0.55}, "threshold_shift_V": -1.043, "largest_force_left_eV_per_angstrom": 0.064, "dopants": {"W": {"effective_coordination_number": 4.57, "oxygen_bond_angstrom": 1.831, "share_of_its_oxygens_on_Si": 0.11, "share_of_its_oxygens_on_Hf": 0.37}, "Zr": {"effective_coordination_number": 4.92, "oxygen_bond_angstrom": 2.06, "share_of_its_oxygens_on_Si": 0.33, "share_of_its_oxygens_on_Hf": 0.26}}, "Si_O_Si_bridges": 42, "oxygens_on_one_Si": 12, "O_O_bonds": 0}, "structure_from_the_learned_potentials": {"cell_angstrom": [10.5, 10.5, 32.0], "elements": "O O O O O Si Si O Si Si Si Si O O O O O O Si O O O Si O Si Si O Si Si O O O O O O Si O O O O Si O O O O Si Si Si O O O Si Si Si O O O O O O O Si O O O Si O O Si Si O O Hf Hf O Hf Hf O Hf O O O O O Hf O O O O Hf O O Hf Hf Hf Hf Hf O Hf O O Hf Hf O O O O O O O O Hf O O Hf O Hf O O O O O Hf O O Hf O O O O O Hf O O O O Hf O Hf O O O Hf O Zr O W O O O O O O Zr O O O O O Zr O O O O O W O W O Zr W O O Zr O Zr W O O O W O O O O O", "tags": "111000101010110100111100010011000101110011101011010100111101110001110000212121122211121111122121111122212111222222222221211111122122211121121222111111111111111111111111111111111111111111", "positions_angstrom": [[7.563, 0.572, 10.311], [0.968, 8.173, 9.629], [8.235, 8.091, 12.216], [3.056, 2.138, 5.465], [9.836, 2.84, 7.757], [6.588, 8.017, 8.714], [7.928, 6.834, 11.246], [6.633, 6.939, 7.51], [2.324, 9.053, 10.017], [5.746, 5.693, 7.022], [4.129, 3.581, 10.951], [9.728, 3.36, 6.203], [9.606, 9.573, 10.536], [3.647, 0.678, 13.78], [7.892, 8.933, 8.56], [4.809, 8.856, 14.113], [4.562, 0.267, 6.632], [6.863, 2.815, 7.697], [3.108, 6.488, 10.126], [0.944, 1.72, 12.379], [4.579, 3.603, 12.482], [6.773, 7.223, 10.14], [1.737, 2.535, 6.298], [1.404, 1.349, 7.374], [3.181, 6.99, 6.878], [0.403, 6.651, 9.947], [0.522, 5.616, 8.706], [4.098, 9.515, 7.498], [9.353, 9.244, 12.099], [6.038, 0.652, 14.786], [2.936, 9.624, 8.65], [5.341, 8.984, 8.388], [10.031, 4.957, 6.328], [2.858, 2.573, 10.764], [1.696, 6.51, 6.476], [1.699, 1.454, 10.95], [2.11, 10.385, 10.932], [2.409, 7.774, 14.063], [3.284, 7.019, 8.512], [5.412, 4.876, 8.383], [5.09, 10.403, 13.691], [0.561, 1.726, 9.844], [3.937, 5.152, 10.503], [1.871, 3.975, 7.067], [3.343, 0.194, 16.385], [6.883, 3.196, 6.103], [0.872, 8.263, 14.226], [3.105, 1.277, 15.214], [3.531, 8.483, 6.376], [6.63, 5.694, 16.516], [0.426, 2.668, 5.342], [3.875, 7.713, 14.777], [5.512, 3.273, 8.498], [0.095, 1.511, 8.33], [9.387, 6.527, 10.529], [7.326, 5.786, 12.336], [1.656, 6.074, 10.807], [0.23, 8.789, 12.82], [6.562, 4.777, 5.973], [5.87, 10.469, 12.263], [8.597, 0.029, 12.706], [8.59, 10.14, 9.402], [9.449, 0.382, 8.232], [4.343, 6.039, 6.297], [8.344, 2.953, 5.495], [7.303, 0.742, 11.944], [5.338, 2.946, 10.058], [3.344, 7.99, 10.771], [0.892, 5.282, 7.168], [4.426, 1.811, 6.256], [4.299, 2.592, 7.679], [5.72, 2.302, 5.407], [7.37, 1.879, 26.228], [1.087, 1.563, 22.202], [2.118, 0.735, 26.647], [0.421, 5.712, 22.604], [3.87, 1.885, 26.227], [1.667, 7.248, 22.58], [0.288, 8.847, 22.257], [2.114, 5.989, 26.655], [0.367, 3.138, 24.648], [9.118, 8.428, 26.596], [2.48, 0.102, 19.136], [9.043, 9.881, 22.844], [5.588, 4.201, 21.213], [5.622, 0.735, 26.65], [4.039, 3.392, 20.151], [9.188, 3.133, 19.399], [0.1, 8.312, 20.373], [7.411, 10.166, 21.642], [7.883, 0.404, 19.848], [0.365, 5.664, 24.84], [3.865, 7.139, 26.225], [3.984, 10.139, 22.152], [9.118, 9.796, 25.118], [5.38, 7.783, 20.641], [7.598, 6.674, 22.785], [5.629, 7.148, 22.747], [8.727, 3.637, 21.426], [10.043, 5.242, 17.685], [9.115, 5.987, 26.658], [0.367, 1.882, 26.228], [5.619, 9.8, 25.122], [5.244, 4.586, 23.042], [5.617, 5.991, 26.654], [0.45, 0.167, 21.031], [5.787, 10.247, 22.967], [9.523, 7.255, 22.66], [7.37, 0.414, 24.83], [5.617, 3.177, 26.602], [9.118, 3.173, 26.61], [2.117, 9.802, 25.118], [2.114, 8.43, 26.591], [0.366, 8.39, 24.638], [7.368, 7.136, 26.227], [0.366, 0.417, 24.832], [9.117, 4.546, 25.135], [7.377, 3.136, 24.649], [5.614, 8.431, 26.597], [10.392, 4.89, 20.855], [3.868, 8.391, 24.638], [1.835, 5.775, 19.045], [0.598, 9.806, 19.19], [4.404, 5.896, 20.857], [6.34, 6.914, 18.983], [0.574, 4.066, 19.163], [8.432, 10.353, 15.573], [7.372, 8.386, 24.64], [3.866, 5.663, 24.842], [1.978, 10.135, 22.986], [3.871, 0.417, 24.834], [5.617, 4.551, 25.132], [2.119, 3.176, 26.602], [4.624, 6.238, 14.446], [9.766, 2.256, 22.289], [9.032, 4.846, 23.083], [0.366, 7.138, 26.224], [7.305, 5.333, 21.276], [3.667, 6.405, 22.723], [9.116, 0.73, 26.648], [2.207, 4.809, 22.996], [7.369, 5.663, 24.841], [2.114, 4.549, 25.131], [3.869, 3.139, 24.645], [4.147, 9.852, 17.969], [7.281, 2.135, 12.734], [2.552, 6.938, 17.872], [1.371, 2.68, 20.528], [2.091, 2.883, 18.242], [1.441, 8.347, 17.972], [9.528, 2.115, 14.628], [0.698, 9.434, 15.306], [6.224, 3.94, 14.605], [7.525, 2.086, 18.852], [6.973, 2.65, 21.06], [4.09, 5.506, 17.688], [7.158, 7.787, 15.027], [7.58, 2.139, 16.901], [3.864, 7.968, 18.904], [6.945, 5.824, 14.294], [8.709, 5.251, 15.18], [5.259, 9.824, 20.473], [10.273, 0.505, 17.829], [1.503, 1.578, 15.084], [2.121, 3.923, 13.598], [7.521, 8.983, 16.317], [6.331, 3.991, 18.88], [3.105, 2.029, 19.503], [10.018, 4.087, 12.802], [4.056, 4.178, 14.235], [10.342, 5.53, 15.937], [1.729, 6.159, 16.416], [8.663, 8.23, 17.345], [10.358, 0.591, 15.887], [4.604, 1.333, 18.645], [7.332, 2.175, 14.791], [5.833, 5.51, 18.032], [0.516, 3.988, 15.476], [3.83, 2.698, 15.502], [3.186, 1.308, 21.371], [0.518, 3.006, 13.641], [10.476, 7.008, 14.758], [7.335, 8.235, 21.308], [6.108, 9.508, 17.335], [3.748, 7.919, 16.396], [3.664, 8.26, 21.686]]}, "structure_after_r2SCAN": {"cell_angstrom": [10.5, 10.5, 32.0], "elements": "O O O O O Si Si O Si Si Si Si O O O O O O Si O O O Si O Si Si O Si Si O O O O O O Si O O O O Si O O O O Si Si Si O O O Si Si Si O O O O O O O Si O O O Si O O Si Si O O Hf Hf O Hf Hf O Hf O O O O O Hf O O O O Hf O O Hf Hf Hf Hf Hf O Hf O O Hf Hf O O O O O O O O Hf O O Hf O Hf O O O O O Hf O O Hf O O O O O Hf O O O O Hf O Hf O O O Hf O Zr O W O O O O O O Zr O O O O O Zr O O O O O W O W O Zr W O O Zr O Zr W O O O W O O O O O", "tags": "111000101010110100111100010011000101110011101011010100111101110001110000212121122211121111122121111122212111222222222221211111122122211121121222111111111111111111111111111111111111111111", "positions_angstrom": [[7.576, 0.665, 10.25], [0.982, 8.202, 9.654], [8.299, 8.083, 12.25], [3.056, 2.138, 5.465], [9.836, 2.84, 7.757], [6.588, 8.017, 8.714], [7.964, 6.864, 11.219], [6.633, 6.939, 7.51], [2.34, 9.082, 10.034], [5.746, 5.693, 7.022], [4.169, 3.596, 10.946], [9.728, 3.36, 6.203], [9.557, 9.575, 10.496], [3.729, 0.943, 13.824], [7.892, 8.933, 8.56], [4.843, 9.092, 13.978], [4.562, 0.267, 6.632], [6.863, 2.815, 7.697], [3.125, 6.505, 10.126], [1.023, 1.847, 12.388], [4.689, 3.568, 12.454], [6.78, 7.274, 10.156], [1.737, 2.535, 6.298], [1.404, 1.349, 7.374], [3.181, 6.99, 6.878], [0.425, 6.67, 9.933], [0.522, 5.616, 8.706], [4.098, 9.515, 7.498], [9.334, 9.314, 12.063], [6.172, 0.84, 14.721], [2.936, 9.624, 8.65], [5.341, 8.984, 8.388], [10.031, 4.957, 6.328], [2.889, 2.609, 10.733], [1.696, 6.51, 6.476], [1.725, 1.502, 10.947], [2.145, 10.431, 10.937], [2.459, 7.96, 13.866], [3.284, 7.019, 8.512], [5.412, 4.876, 8.383], [5.147, 10.652, 13.653], [0.569, 1.729, 9.846], [3.965, 5.178, 10.533], [1.871, 3.975, 7.067], [3.516, 0.562, 16.464], [6.883, 3.196, 6.103], [0.957, 8.52, 14.099], [3.243, 1.587, 15.255], [3.531, 8.483, 6.376], [6.624, 6.068, 16.395], [0.426, 2.668, 5.342], [3.926, 7.91, 14.579], [5.512, 3.273, 8.498], [0.095, 1.511, 8.33], [9.404, 6.568, 10.488], [7.359, 5.798, 12.268], [1.671, 6.088, 10.796], [0.277, 9.01, 12.707], [6.562, 4.777, 5.973], [5.85, 10.744, 12.19], [8.545, 0.083, 12.648], [8.56, 10.168, 9.373], [9.449, 0.382, 8.232], [4.343, 6.039, 6.297], [8.344, 2.953, 5.495], [7.329, 0.899, 11.874], [5.369, 2.946, 10.053], [3.362, 8.008, 10.769], [0.892, 5.282, 7.168], [4.426, 1.811, 6.256], [4.299, 2.592, 7.679], [5.72, 2.302, 5.407], [7.363, 2.52, 26.124], [1.071, 2.139, 22.088], [2.11, 1.376, 26.543], [0.421, 6.31, 22.504], [3.862, 2.526, 26.123], [1.681, 7.848, 22.53], [0.311, 9.429, 22.179], [2.107, 6.63, 26.551], [0.359, 3.78, 24.544], [9.11, 9.07, 26.492], [2.565, 0.691, 19.135], [9.068, 10.505, 22.759], [5.597, 4.769, 21.155], [5.614, 1.376, 26.546], [3.997, 4.039, 20.097], [9.186, 3.672, 19.321], [0.248, 8.821, 20.31], [7.445, 10.779, 21.614], [7.84, 0.969, 19.795], [0.357, 6.305, 24.736], [3.858, 7.78, 26.121], [3.954, 10.71, 22.026], [9.11, 10.437, 25.014], [5.407, 8.315, 20.536], [7.601, 7.271, 22.689], [5.633, 7.753, 22.64], [8.725, 4.229, 21.32], [10.039, 5.616, 17.55], [9.108, 6.628, 26.554], [0.359, 2.523, 26.124], [5.611, 10.441, 25.018], [5.252, 5.199, 22.959], [5.61, 6.632, 26.55], [0.439, 0.733, 20.923], [5.758, 10.84, 22.825], [9.521, 7.867, 22.553], [7.362, 1.055, 24.726], [5.609, 3.818, 26.498], [9.111, 3.814, 26.506], [2.109, 10.444, 25.014], [2.106, 9.071, 26.487], [0.359, 9.031, 24.534], [7.36, 7.777, 26.123], [0.359, 1.058, 24.728], [9.109, 5.187, 25.031], [7.369, 3.778, 24.545], [5.606, 9.072, 26.493], [10.4, 5.477, 20.752], [3.86, 9.032, 24.534], [1.854, 6.327, 18.909], [0.731, 10.305, 19.124], [4.425, 6.478, 20.775], [6.366, 7.411, 18.867], [0.584, 4.643, 19.082], [8.553, 10.718, 15.471], [7.364, 9.027, 24.536], [3.859, 6.304, 24.738], [1.984, 10.722, 22.879], [3.863, 1.058, 24.73], [5.61, 5.192, 25.028], [2.112, 3.817, 26.498], [4.715, 6.47, 14.236], [9.773, 2.86, 22.193], [9.034, 5.456, 22.974], [0.358, 7.779, 26.12], [7.293, 5.929, 21.185], [3.66, 7.012, 22.626], [9.108, 1.371, 26.544], [2.196, 5.412, 22.891], [7.362, 6.304, 24.737], [2.107, 5.19, 25.027], [3.862, 3.78, 24.541], [4.382, 10.474, 18.151], [7.421, 2.302, 12.652], [2.627, 7.46, 17.714], [1.381, 3.249, 20.438], [2.119, 3.446, 18.16], [1.543, 8.879, 17.842], [9.661, 2.398, 14.559], [0.872, 9.724, 15.155], [6.369, 4.212, 14.506], [7.523, 2.619, 18.759], [6.975, 3.225, 21.032], [4.115, 5.946, 17.681], [7.191, 8.15, 14.946], [7.593, 2.515, 16.812], [3.934, 8.504, 18.759], [7.043, 6.136, 14.212], [8.772, 5.559, 15.07], [5.182, 10.373, 20.266], [10.338, 0.87, 17.716], [1.647, 1.917, 15.109], [2.282, 4.111, 13.478], [7.558, 9.383, 16.201], [6.358, 4.493, 18.834], [3.13, 2.643, 19.446], [10.207, 4.304, 12.639], [4.236, 4.382, 14.127], [10.425, 5.868, 15.812], [1.664, 6.602, 16.348], [8.685, 8.608, 17.224], [10.506, 0.861, 15.784], [4.7, 1.999, 18.651], [7.457, 2.422, 14.7], [5.862, 5.984, 17.945], [0.631, 4.344, 15.33], [3.998, 3.006, 15.492], [3.213, 1.937, 21.327], [0.664, 3.252, 13.559], [10.476, 7.33, 14.614], [7.33, 8.858, 21.223], [6.192, 9.926, 17.278], [3.762, 8.07, 16.182], [3.672, 8.831, 21.553]]}, "run_times": ["melt and quench of 2 cells with the learned potential PET-MAD, 64 runs (186 atoms): 4,592 to 6,851 s each on 4 vCPUs (AMD EPYC).", "r²SCAN relaxation, 128 runs (186 atoms): 148 to 1,033 s each on 16 vCPUs (AMD EPYC, Intel Xeon).", "HSE06 single point, 4 runs (186 atoms): 611 to 1,264 s each on 16 vCPUs (AMD EPYC, Intel Xeon)."]}